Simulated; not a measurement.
{"material": "amorphous SiO₂/largely crystalline HfO₂ with an oxide layer of 75% Ta and 25% Li", "family": "dipole layers between amorphous silica and largely crystalline hafnia", "design": {"dopant": "Li", "codopant": "Ta", "share": 75}, "added_cations_1e14_per_cm2": {"Li": 1.81, "Ta": 5.44}, "method": "Learned potentials made this structure. NEP89 quenched the two films, and PET-MAD relaxed them, and then, with every mass set to 25 u, melted the middle of the stack at 5000 K, held it at 3200 K for 4.5 ps, cooled it to 1400 K in 9 ps and then to 100 K, and relaxed it. r²SCAN at 500 eV (PAW, Γ point, dipole correction) then relaxed it for up to 12 steps, towards 0.12 eV/Å. Atoms tagged 0 stayed where the potentials put them, and those tagged 2 moved as one body. The undoped stacks' and crystalline oxides' values were calculated beforehand in the DFT code, with the same PAW files. A threshold shift is the vacuum step of a blank, which is the same stack with a layer of HfO₂, less this stack's.", "check_against_measurements": "This method missed its check: for six elements, differences between mean shifts were 0.32 V off, where 0.25 was allowed and predicting no change gives 0.44. That supports a large change's direction, and not its size. The other quantities are unchecked. No measured shift was compared for Li.", "limits": "There is no silicon channel, gate metal or fixed charge, and the layer was put at the interface by hand. The potentials have no explicit long-range electrostatics. PET-MAD's energies favour large dipoles more than r²SCAN's do, so it probably exaggerates differences between layers. The slab's free faces can set its gap. The melt's height is fixed by an assumed volume for each oxide, which the added thickness mostly repeats.", "note": "This is one small glass. Its step scatters from glass to glass by 0.6 to 1.2 V, depending on the layer, so only the mean of many is a prediction. A state's shares are as the DFT code divides it among the atoms, and another division would give other shares.", "zero_of_the_shifts": "The blank only adds HfO₂ to HfO₂, which should shift nothing, yet its vacuum step lies 0.26 ± 0.05 V from that of the stack with no layer, for an unknown cause. So the zero of these shifts is unsure by about that much, and those from the blank were mostly more negative than the measured ones.", "threshold_shift_of_all_cells_V": {"mean": -0.517, "standard_error": 0.08, "cells": 126, "mean_from_the_stack_with_no_layer": -0.257}, "r2SCAN": {"vacuum_step_hafnia_less_silica_eV": -1.659, "slab_gap_eV": 3.713, "highest_filled_state_shares": {"O": 0.95, "Si": 0.0, "Hf": 0.05, "Ta": 0.0, "Li": 0.0}, "lowest_empty_state_shares": {"O": 0.33, "Si": 0.0, "Hf": 0.05, "Ta": 0.61, "Li": 0.0}, "threshold_shift_V": -0.726, "largest_force_left_eV_per_angstrom": 0.06, "dopants": {"Li": {"effective_coordination_number": 3.64, "oxygen_bond_angstrom": 1.971, "share_of_its_oxygens_on_Si": 0.17, "share_of_its_oxygens_on_Hf": 0.83}, "Ta": {"effective_coordination_number": 5.22, "oxygen_bond_angstrom": 1.95, "share_of_its_oxygens_on_Si": 0.43, "share_of_its_oxygens_on_Hf": 0.54}}, "Si_O_Si_bridges": 41, "oxygens_on_one_Si": 14, "O_O_bonds": 0}, "structure_from_the_learned_potentials": {"cell_angstrom": [10.5, 10.5, 29.0], "elements": "O Si Si Si O O O Si O O O Si Si O Si O Si Si Si O Si O O Si O O O Si Si O O O O O Si O O Si O O Si O O O O Si O O Si O O O O Si O Si O O O Si Si O O Si O O O O O O O O Hf O O Hf O O O O Hf O O Hf Hf O Hf O O O Hf O Hf O O O O O Hf O Hf O O O Hf O O Hf O O Hf Hf O O Hf O O O O Hf Hf O O O O Hf O Hf O O Hf O O O Hf O O O Hf O Hf O O Hf Ta Ta O O O Ta O O Li O O O Ta O O O Ta Li O O O O O Ta", "tags": "111000111110010001101110010110011100010110000011001010110000011100100001212122111212211222111112212121112212111121222211221111222212112222221121111111111111111111111111", "positions_angstrom": [[10.436, 4.23, 9.917], [10.123, 4.241, 11.54], [6.474, 7.244, 9.106], [1.159, 3.825, 5.905], [6.919, 7.622, 5.921], [6.469, 1.469, 6.142], [8.494, 4.354, 11.581], [7.165, 4.382, 10.674], [6.602, 7.368, 12.997], [7.4, 0.478, 10.975], [5.607, 8.43, 9.846], [8.874, 3.632, 6.23], [10.361, 4.846, 8.406], [4.437, 5.974, 14.167], [3.841, 4.795, 5.709], [1.033, 4.197, 7.492], [7.846, 0.888, 6.82], [6.966, 1.33, 9.679], [4.755, 9.841, 9.791], [4.77, 3.497, 5.31], [3.062, 5.801, 15.034], [9.866, 0.506, 10.329], [2.008, 9.389, 12.972], [8.081, 8.376, 6.805], [1.217, 0.791, 8.142], [5.869, 4.278, 11.645], [1.856, 8.238, 7.323], [4.643, 9.538, 14.896], [0.567, 10.43, 9.389], [8.982, 2.022, 6.524], [10.392, 9.069, 8.774], [8.623, 6.286, 14.241], [4.428, 6.408, 11.649], [5.506, 9.238, 16.308], [2.26, 1.358, 7.039], [3.602, 4.779, 7.308], [3.718, 9.927, 8.532], [8.842, 0.039, 11.507], [2.317, 4.683, 5.117], [7.199, 2.944, 9.85], [4.375, 4.788, 11.26], [7.567, 8.204, 8.364], [1.594, 2.268, 5.89], [10.159, 4.002, 5.279], [4.715, 6.122, 5.387], [6.066, 3.047, 6.193], [0.188, 5.481, 12.403], [5.44, 0.813, 9.552], [0.318, 7.854, 7.798], [0.245, 6.421, 8.572], [1.719, 10.226, 10.492], [8.157, 9.908, 6.263], [0.216, 2.903, 12.346], [4.162, 3.597, 8.25], [9.55, 3.712, 14.572], [5.008, 7.046, 13.067], [7.372, 3.883, 5.669], [3.384, 2.216, 7.851], [7.768, 0.681, 8.405], [3.17, 9.232, 7.156], [5.41, 7.195, 6.397], [4.114, 4.254, 9.734], [7.019, 5.89, 9.916], [2.632, 10.328, 11.817], [5.585, 6.609, 7.912], [2.811, 0.039, 6.263], [4.073, 9.852, 11.257], [9.612, 7.793, 6.677], [8.996, 4.578, 7.553], [4.389, 8.449, 6.465], [5.712, 3.369, 7.765], [4.473, 8.442, 13.727], [4.25, 0.009, 23.455], [9.567, 8.53, 19.512], [5.723, 0.01, 22.07], [5.907, 1.629, 18.547], [2.958, 8.767, 23.827], [8.243, 7.008, 21.875], [2.011, 4.689, 14.394], [4.106, 7.967, 18.606], [0.678, 1.759, 18.725], [8.246, 3.509, 21.877], [7.024, 8.886, 20.156], [4.251, 3.51, 23.457], [6.835, 5.262, 22.361], [4.498, 3.037, 18.329], [0.562, 5.12, 18.15], [5.718, 7.011, 22.068], [0.152, 1.759, 23.878], [0.151, 8.761, 23.88], [4.992, 3.725, 16.355], [4.756, 0.072, 18.852], [8.442, 3.556, 19.72], [7.074, 1.652, 20.2], [1.652, 5.167, 20.174], [2.997, 0.01, 21.869], [5.398, 8.758, 23.883], [1.814, 8.726, 20.175], [9.503, 3.509, 23.458], [0.796, 8.829, 16.626], [1.584, 5.264, 22.356], [1.937, 1.937, 20.249], [7.344, 3.213, 18.097], [9.833, 3.265, 17.968], [1.588, 1.762, 22.354], [0.467, 7.013, 22.065], [7.082, 7.237, 18.126], [6.838, 1.76, 22.363], [4.17, 5.368, 19.783], [9.486, 5.396, 19.342], [5.83, 8.772, 18.329], [8.133, 6.924, 19.721], [5.723, 3.511, 22.07], [7.184, 5.185, 20.286], [1.587, 8.762, 22.353], [0.472, 0.011, 22.064], [0.149, 5.261, 23.88], [5.396, 5.261, 23.883], [2.808, 1.316, 12.481], [3.125, 3.722, 19.757], [9.5, 7.01, 23.457], [8.249, 0.004, 21.877], [1.812, 3.504, 18.17], [6.726, 4.429, 15.861], [1.345, 7.001, 18.346], [8.522, 10.47, 19.73], [2.995, 3.512, 21.873], [9.505, 0.008, 23.457], [8.209, 5.262, 23.831], [8.212, 1.762, 23.832], [8.53, 3.812, 16.338], [2.955, 5.266, 23.827], [10.362, 7.951, 14.062], [9.609, 1.795, 20.064], [6.836, 8.76, 22.361], [2.991, 7.019, 21.871], [0.47, 3.512, 22.065], [2.959, 1.763, 23.826], [4.248, 7.012, 23.456], [5.399, 1.76, 23.883], [2.922, 6.907, 19.749], [1.348, 2.232, 14.668], [8.209, 8.759, 23.833], [0.129, 5.868, 14.36], [0.741, 9.006, 18.492], [1.267, 9.146, 14.751], [3.613, 5.208, 16.439], [0.171, 0.117, 14.683], [8.813, 8.987, 12.028], [2.72, 2.909, 13.541], [1.898, 0.09, 18.33], [10.064, 5.37, 16.413], [3.089, 10.434, 19.965], [8.424, 1.675, 15.52], [3.231, 4.068, 12.118], [1.992, 7.03, 15.0], [10.082, 1.952, 14.011], [4.143, 2.942, 14.7], [7.291, 0.016, 17.859], [5.724, 0.193, 14.399], [7.056, 0.328, 15.793], [3.424, 10.272, 17.312], [7.956, 9.263, 15.002], [5.826, 1.699, 16.495], [3.135, 9.878, 15.406], [9.013, 0.96, 12.824], [9.979, 0.084, 18.306], [8.315, 8.002, 13.633]]}, "structure_after_r2SCAN": {"cell_angstrom": [10.5, 10.5, 29.0], "elements": "O Si Si Si O O O Si O O O Si Si O Si O Si Si Si O Si O O Si O O O Si Si O O O O O Si O O Si O O Si O O O O Si O O Si O O O O Si O Si O O O Si Si O O Si O O O O O O O O Hf O O Hf O O O O Hf O O Hf Hf O Hf O O O Hf O Hf O O O O O Hf O Hf O O O Hf O O Hf O O Hf Hf O O Hf O O O O Hf Hf O O O O Hf O Hf O O Hf O O O Hf O O O Hf O Hf O O Hf Ta Ta O O O Ta O O Li O O O Ta O O O Ta Li O O O O O Ta", "tags": "111000111110010001101110010110011100010110000011001010110000011100100001212122111212211222111112212121112212111121222211221111222212112222221121111111111111111111111111", "positions_angstrom": [[10.432, 4.192, 9.885], [10.119, 4.234, 11.49], [6.47, 7.252, 9.103], [1.159, 3.825, 5.905], [6.919, 7.622, 5.921], [6.469, 1.469, 6.142], [8.492, 4.338, 11.559], [7.154, 4.396, 10.666], [6.574, 7.395, 12.85], [7.376, 0.52, 10.964], [5.618, 8.451, 9.838], [8.874, 3.632, 6.23], [10.361, 4.846, 8.406], [4.428, 5.99, 14.027], [3.841, 4.795, 5.709], [1.033, 4.197, 7.492], [7.846, 0.888, 6.82], [6.956, 1.358, 9.654], [4.773, 9.861, 9.764], [4.77, 3.497, 5.31], [3.058, 5.83, 14.902], [9.846, 0.552, 10.254], [1.994, 9.382, 12.843], [8.081, 8.376, 6.805], [1.217, 0.791, 8.142], [5.855, 4.301, 11.638], [1.856, 8.238, 7.323], [4.612, 9.572, 14.704], [0.55, 10.44, 9.355], [8.982, 2.022, 6.524], [10.392, 9.069, 8.774], [8.611, 6.297, 14.073], [4.406, 6.432, 11.52], [5.498, 9.265, 16.086], [2.26, 1.358, 7.039], [3.602, 4.779, 7.308], [3.718, 9.927, 8.532], [8.832, 0.039, 11.411], [2.317, 4.683, 5.117], [7.182, 2.968, 9.833], [4.364, 4.801, 11.22], [7.567, 8.204, 8.364], [1.594, 2.268, 5.89], [10.159, 4.002, 5.279], [4.715, 6.122, 5.387], [6.066, 3.047, 6.193], [0.202, 5.502, 12.288], [5.437, 0.836, 9.509], [0.318, 7.854, 7.798], [0.245, 6.421, 8.572], [1.71, 10.243, 10.436], [8.157, 9.908, 6.263], [0.252, 2.906, 12.278], [4.162, 3.597, 8.25], [9.546, 3.758, 14.407], [4.988, 7.068, 12.928], [7.372, 3.883, 5.669], [3.384, 2.216, 7.851], [7.768, 0.681, 8.405], [3.17, 9.232, 7.156], [5.41, 7.195, 6.397], [4.113, 4.238, 9.72], [7.025, 5.907, 9.918], [2.631, 10.356, 11.736], [5.585, 6.609, 7.912], [2.811, 0.039, 6.263], [4.089, 9.903, 11.226], [9.612, 7.793, 6.677], [8.996, 4.578, 7.553], [4.389, 8.449, 6.465], [5.712, 3.369, 7.765], [4.428, 8.452, 13.572], [4.247, 0.004, 23.203], [9.545, 8.528, 19.3], [5.72, 0.005, 21.818], [5.884, 1.61, 18.303], [2.955, 8.762, 23.575], [8.24, 7.003, 21.624], [1.984, 4.721, 14.305], [4.125, 7.954, 18.387], [0.646, 1.76, 18.475], [8.243, 3.504, 21.625], [7.005, 8.875, 19.905], [4.248, 3.505, 23.206], [6.832, 5.257, 22.11], [4.472, 3.013, 18.12], [0.544, 5.124, 17.947], [5.715, 7.006, 21.816], [0.148, 1.754, 23.626], [0.148, 8.756, 23.629], [5.011, 3.763, 16.192], [4.731, 0.066, 18.613], [8.398, 3.559, 19.47], [7.061, 1.656, 19.947], [1.63, 5.16, 19.928], [2.994, 0.006, 21.618], [5.395, 8.753, 23.631], [1.813, 8.722, 19.942], [9.499, 3.504, 23.206], [0.74, 8.786, 16.445], [1.581, 5.259, 22.104], [1.917, 1.922, 19.993], [7.273, 3.261, 17.856], [9.784, 3.286, 17.742], [1.585, 1.756, 22.103], [0.464, 7.008, 21.813], [7.094, 7.241, 17.856], [6.835, 1.755, 22.111], [4.144, 5.351, 19.535], [9.462, 5.4, 19.128], [5.832, 8.761, 18.086], [8.11, 6.92, 19.474], [5.719, 3.506, 21.819], [7.156, 5.189, 20.032], [1.584, 8.757, 22.102], [0.468, 0.006, 21.812], [0.146, 5.256, 23.629], [5.393, 5.256, 23.632], [2.767, 1.337, 12.41], [3.094, 3.707, 19.509], [9.497, 7.005, 23.206], [8.246, -0.001, 21.626], [1.779, 3.5, 17.922], [6.704, 4.478, 15.611], [1.346, 6.991, 18.123], [8.503, 10.477, 19.487], [2.992, 3.507, 21.622], [9.502, 0.002, 23.205], [8.206, 5.257, 23.58], [8.208, 1.757, 23.581], [8.496, 3.885, 16.123], [2.952, 5.261, 23.575], [10.341, 7.984, 13.898], [9.593, 1.797, 19.817], [6.833, 8.755, 22.109], [2.988, 7.014, 21.62], [0.467, 3.507, 21.814], [2.956, 1.758, 23.574], [4.244, 7.007, 23.204], [5.396, 1.755, 23.632], [2.919, 6.897, 19.504], [1.318, 2.276, 14.638], [8.206, 8.754, 23.582], [0.125, 5.916, 14.229], [0.715, 9.001, 18.29], [1.258, 9.15, 14.602], [3.624, 5.24, 16.301], [0.197, 0.146, 14.603], [8.811, 8.965, 11.842], [2.66, 2.935, 13.459], [1.863, 0.083, 18.092], [10.017, 5.435, 16.24], [3.055, 10.463, 19.714], [8.413, 1.711, 15.34], [3.188, 4.117, 12.06], [1.999, 7.067, 14.851], [10.069, 1.964, 13.932], [4.109, 2.975, 14.575], [7.277, 0.023, 17.615], [5.688, 0.216, 14.181], [7.032, 0.348, 15.565], [3.408, 10.289, 17.123], [7.936, 9.282, 14.801], [5.816, 1.724, 16.261], [3.116, 9.912, 15.243], [9.068, 0.908, 12.748], [9.95, 0.077, 18.081], [8.306, 8.005, 13.456]]}, "run_times": ["melt and quench of 2 cells with the learned potential PET-MAD, 64 runs (168 atoms): 2,199 to 11,601 s each on 4 vCPUs (AMD EPYC, Intel Xeon).", "r²SCAN relaxation, 127 runs (168 atoms): 124 to 690 s each on 16 vCPUs (AMD EPYC, Intel Xeon).", "HSE06 single point, 4 runs (168 atoms): 436 to 1,161 s each on 16 vCPUs (AMD EPYC, Intel Xeon)."]}